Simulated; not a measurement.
{"property": "migration barrier of a dopant or an impurity", "host": "InGaAs2", "host_structure": "ordered zinc-blende", "guest": "Ca", "defect": "interstitial Ca", "charge": 2, "unpaired_electrons": 0, "choice_of_charge": "Only this charge was tried. It needn't be the stable one at a given Fermi level.", "definition": "The highest point of the lowest path that was found on which the guest can travel without end in at least one direction, counted from the defect's lowest form (a form is a relaxed local minimum), at a fixed charge and spin. As for diffusion in equilibrium, the path needn't pass through that form, though a guest that starts there has to get out of it first. The guest may take a host atom's site while that atom stays beside it (within 3.3 Å for the lowest form, unless the path has a lower one, and about 4.7 Å on the way, or 0.3 Å more in the larger cell). It leaves out the energy to form the defect, and any trapping at others.", "method": "Plane-wave PAW DFT in our DFT code, on the host's r²SCAN lattice, with the supercell fixed and all atoms free. Forms were relaxed from many starts and joined by climbing-image elastic bands, in r²SCAN at 420 eV, in 64 sites with 2×2×2 k-points. The search then went on from its low forms and hops in 144 sites with one mean-value k-point. In all it took 81 relaxations and 30 bands in r²SCAN. r²SCAN's barrier is from single points on the deciding structures, at 520 eV with 2×2×2 k-points. HSE06's adds to each of those the change from r²SCAN to HSE06 in the 64-site cell, where both relaxed the forms and the bands. HSE06 had no search of its own. The barrier has no spin polarisation. Single points at 420 eV, with the searches' k-points, then tested the lowest form and the highest saddle against r²SCAN's triplet and, if that lay under 2.5 eV above, against a start with opposite spins. Warnings about magnetism can come from those. A charged cell has a uniform background, and no correction, which would nearly cancel in a barrier. There is no zero-point, thermal, spin–orbit or added dispersion term.", "known_errors": "Against measured barriers of interstitials, r²SCAN missed 13 in covalent semiconductors, mostly silicon, by 0.11 eV on average (at worst 0.75 too low); 5 of H, Li and He in TiO₂, SnO₂ and In₂O₃ by 0.42 eV on average (at worst 1.15 too low); and 10 loosely measured ones, most in nitrides, by 0.43 eV on average (at worst 1.15 too low). HSE06 did about as well. None was of a halogen or in HfO₂, ZrO₂ or Al₂O₃, and a measured barrier can include trapping or be along a harder direction. The search can miss a lower form or path. A second one, with other random starts and twice the effort, moved 3 of 97 barriers by over 0.1 eV. VASP, on the same structures, came within 0.02 eV of 18 r²SCAN barriers of closed-shell defects in hosts with a gap, on average, and 0.11 at worst.", "migration_barrier_eV": {"r2SCAN": 1.24, "HSE06": 1.26}, "r2SCAN_barrier_is_for_travel": "within the (0 0 1) plane", "directions": {"about": "These are r²SCAN's as relaxed, and those by extent count from form A. Directions and planes are in the conventional cell, and stand for their equivalents, which together may span more dimensions than one path does. All but the lowest had a lighter search, and so are upper bounds.", "r2SCAN_barriers_by_extent_of_travel_eV": {"within the (0 0 1) plane": 1.24, "in all three dimensions": 1.38}}, "path": {"about": "Structures and energies here are r²SCAN's as relaxed, before the final single points, and energies count from form A. A letter stands for all of a form's copies by symmetry, and a hop may be taken either way. Up to five of the lowest forms are listed, with those on the path. Other atoms than those named may lie well off their sites.", "forms": {"A": {"r2SCAN_energy_eV": 0.0, "is": "Ca between the sites. Nearest to the guest are 2 Ga at 2.82 Å, 6 As at 2.90 to 3.03 Å and 2 In at 2.92 Å."}, "B": {"r2SCAN_energy_eV": 0.06, "is": "Ca between the sites. Nearest to the guest are 4 As at 2.72 Å, 2 Ga at 3.09 Å and 4 In at 3.14 Å."}, "C": {"r2SCAN_energy_eV": 0.18, "is": "Ca between the sites. Nearest to the guest are 4 As at 2.66 Å, 4 Ga at 3.09 Å and 2 In at 3.15 Å."}}, "hops": [{"hop": 1, "between": ["A", "B"], "largest_moves": "Ca by 2.6 Å", "r2SCAN_energies_along_it_eV": [0.0, 0.2, 0.88, 1.24, 0.87, 0.23, 0.06], "is_the_highest": true}], "a_sequence_of_hops_that_repeats": [1, 1], "at_the_highest_saddle": "Nearest to the guest are 3 As at 2.66 to 2.70 Å, 1 Ga at 2.80 Å and 2 In at 2.90 Å."}, "r2SCAN_as_relaxed_by_sites_in_the_supercell_eV": {"64": 1.25, "144": 1.24, "64, for the larger cell's form and saddle": 1.25}, "structures": {"about": "The cells are the host's r²SCAN ones. The atoms are those within 4.5 Å of the guest, in Å from it, as r²SCAN relaxed them. The saddle needn't lie beside the lowest form.", "space_group": "P-4m2 (115)", "conventional_cell_ang": [[4.153, 0.0, 0.0], [0.0, 4.153, 0.0], [0.0, 0.0, 5.924]], "supercell_ang": [[12.458, 0.0, 11.847], [0.0, 12.458, 11.847], [0.0, -12.458, 11.847]], "lowest_form": ["Ca 0.00 0.00 0.00", "Ga 0.00 -2.30 1.64", "Ga 0.00 2.30 1.64", "As 0.00 0.00 2.90", "In -2.38 0.00 -1.68", "In 2.38 0.00 -1.68", "As 2.10 -2.07 0.10", "As -2.10 -2.08 0.10", "As 2.10 2.08 0.10", "As -2.10 2.08 0.10", "As 0.00 0.00 -3.03"], "highest_saddle": ["Ca 0.00 0.00 0.00", "As 1.00 2.29 -0.92", "As 1.00 -2.29 -0.92", "As -1.21 0.00 2.42", "Ga 1.17 0.00 -2.55", "In -1.25 -2.46 0.89", "In -1.25 2.46 0.89", "As 2.98 0.00 2.29", "As -1.07 0.00 -3.61", "In 3.07 2.13 0.73", "In 3.07 -2.13 0.73", "Ga -3.14 0.00 -2.20", "Ga 0.94 0.00 3.72", "As -3.17 2.10 -0.85", "As -3.17 -2.10 -0.85"]}, "warnings_in_any_run_including_those_set_aside": {"cutoff_below_recommended": "The cutoff of 420 eV is below the recommended 500 eV.", "neb_end_point": "The last end point is at least 0.191 eV higher than another geometry on the same side of the energy maximum, so the barrier from this end point is underestimated.", "lost_moment": "An atom or the cell lost its initial magnetic moment."}, "run_times": ["a first look at one charge, with several r²SCAN relaxations side by side, in our DFT code (65 atoms): 871 s on 16 vCPUs (AMD EPYC).", "a stretch of the search, which is many r²SCAN relaxations and elastic bands, in our DFT code, 4 runs (65 to 145 atoms): 636 to 6,282 s each on 16 vCPUs (AMD EPYC).", "r²SCAN single point, in our DFT code, 2 runs (65 atoms): 69 to 89 s each on 16 vCPUs (AMD EPYC).", "r²SCAN single point, at the higher cutoff and on the finer mesh, in our DFT code, 5 runs (145 atoms): 231 to 308 s each on 16 vCPUs (AMD EPYC).", "relaxations in r²SCAN and then in HSE06, in our DFT code, 3 runs (65 atoms): 345 to 358 s each on 16 vCPUs (AMD EPYC).", "elastic bands in r²SCAN and then in HSE06, with their ends' relaxations, in our DFT code, 2 runs (65 atoms): 1,276 to 1,586 s each on 16 vCPUs (AMD EPYC).", "HSE06 single point, in our DFT code (65 atoms): 305 s on 16 vCPUs (AMD EPYC).", "r²SCAN single points that test a closed shell against spin-polarised states, in our DFT code (145 atoms): 597 s on 16 vCPUs (AMD EPYC).", "r²SCAN and HSE06 single points that test a closed shell against spin-polarised states, in our DFT code, 2 runs (65 atoms): 1,900 to 2,059 s each on 16 vCPUs (AMD EPYC)."]}